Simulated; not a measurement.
{"material": "amorphous Si₄₁Ca₂₅B₁₉Al₁₅ oxynitride with 10% N", "nominal_atomic_percent": {"Al": 5.99, "B": 7.59, "Ca": 9.98, "N": 6.01, "O": 54.07, "Si": 16.37}, "how_its_cells_were_made": "The learned potential PET-MAD-S 1.6 cooled 6 melts of about 100 atoms (starting temperature 4000 to 4400 K) at 110 to 120 K/ps, with its pressure corrected to DFT's, to 45% of their starting temperature, and then to 300 K in a few ps. VASP, in r²SCAN+rVV10 without spin, then relaxed each glass's atoms and volume at 0 K. Springs kept the hot anions from pairing. So fast a quench leaves more disorder than a real glass has, and the composition may really crystallise or unmix.", "caution": "Some of these results are doubtful; see the notes after them.", "cell": "Number 3 of 6. One cell's values scatter about the glass's.", "atoms_in_the_cell": {"Al": 6, "B": 8, "Ca": 10, "N": 6, "O": 54, "Si": 16}, "structure": {"method": "A learned potential's quench, last relaxed in r²SCAN+rVV10 by our DFT code.", "cubic_cell_side_angstrom": 11.184, "positions_angstrom": {"Al": [[10.25, 0.48, 3.4], [0.56, 5.96, 3.13], [1.44, 1.97, 11.09], [6.3, 0.88, 8.02], [0.82, 10.5, 5.13], [2.95, 4.21, 2.96]], "B": [[10.45, 0.28, 10.7], [8.0, 9.58, 8.37], [4.85, 10.2, 2.92], [9.5, 7.47, 8.93], [8.48, 7.49, 4.5], [4.85, 7.91, 1.78], [1.94, 3.34, 7.01], [5.86, 10.99, 4.99]], "Ca": [[6.6, 3.69, 9.79], [5.01, 6.59, 10.23], [4.88, 1.77, 2.35], [7.66, 6.58, 7.14], [11.11, 7.24, 6.51], [1.46, 9.65, 1.28], [0.66, 5.94, 0.16], [8.39, 0.36, 5.93], [10.93, 2.84, 5.43], [3.59, 0.92, 5.8]], "N": [[11.17, 10.25, 10.72], [5.13, 8.77, 3.0], [8.42, 8.35, 8.6], [7.57, 10.77, 7.98], [4.88, 8.4, 0.47], [4.9, 11.17, 3.96]], "O": [[9.22, 6.95, 5.46], [10.33, 5.56, 1.74], [1.24, 6.42, 4.75], [3.02, 6.44, 6.68], [1.97, 1.01, 1.31], [5.36, 6.89, 8.0], [9.06, 0.41, 10.92], [6.9, 4.38, 5.68], [6.66, 1.38, 9.87], [8.41, 4.99, 3.58], [6.87, 2.85, 3.41], [2.76, 2.44, 3.34], [1.35, 4.46, 6.38], [1.96, 10.28, 6.41], [6.29, 5.19, 0.52], [4.49, 0.78, 8.03], [1.77, 2.15, 6.44], [11.08, 1.5, 10.58], [3.06, 1.82, 10.07], [6.03, 0.72, 5.97], [5.92, 5.25, 3.34], [3.42, 8.69, 7.88], [9.15, 3.12, 2.01], [1.75, 3.72, 10.72], [10.68, 10.16, 2.64], [10.87, 4.44, 3.85], [6.77, 10.38, 0.2], [0.15, 1.8, 3.04], [6.49, 2.57, 7.63], [0.37, 7.71, 2.58], [7.09, 7.36, 4.62], [10.6, 0.39, 5.15], [6.67, 9.83, 5.0], [7.13, 1.57, 1.2], [4.33, 3.94, 1.87], [0.02, 8.96, 4.89], [1.49, 8.05, 10.88], [1.87, 11.17, 3.83], [10.3, 7.64, 10.09], [3.32, 4.74, 4.58], [2.61, 3.6, 8.16], [9.01, 8.26, 3.47], [8.81, 2.64, 6.28], [8.58, 0.89, 3.36], [9.85, 6.47, 8.12], [2.26, 10.86, 8.9], [1.8, 5.21, 2.16], [0.76, 8.81, 8.37], [7.85, 4.57, 8.11], [4.35, 4.32, 9.94], [4.56, 10.76, 1.66], [4.79, 8.09, 5.66], [4.4, 10.74, 10.34], [4.45, 6.58, 1.9]], "Si": [[7.02, 4.39, 4.08], [1.69, 1.32, 2.89], [7.61, 3.5, 6.94], [5.21, 9.99, 0.32], [2.1, 9.62, 7.88], [5.35, 5.23, 1.81], [10.57, 8.7, 3.39], [7.48, 0.6, 11.02], [0.29, 8.78, 10.04], [4.22, 7.5, 7.06], [2.32, 5.53, 5.54], [9.69, 4.49, 2.73], [3.03, 3.52, 9.7], [5.89, 8.45, 4.52], [3.61, 0.45, 9.3], [7.99, 2.1, 2.47]]}}, "density": {"method": "The volume that VASP's r²SCAN+rVV10 gave after the learned potential's quench.", "known_error": "It was 4% from the measured density (root mean square) in 45 oxide glasses and dense films.", "g_per_cm3": 2.43}, "thermal_conductivity": {"method": "Calculated by the harmonic theory of Allen and Feldman, in r²SCAN+rVV10 without spin, by our plane-wave PAW DFT code. That relaxed the cell's atoms again at its volume, to 0.003 eV/Å, and found its force constants by perturbation theory, at 500 eV and Γ. They were interpolated to 4×4×4 wavevectors, with the long-ranged forces of the Born charges. A mode's diffusivity sums its couplings to the others by the heat flux, and we gave that sum's delta function a Gaussian's standard deviation of 1.4 meV, which is four spacings of the lower half of the modes. The modes have Bose–Einstein statistics, and the structure is frozen at every temperature. Anharmonicity, the long free paths of sound waves, any electrons' heat and a film's interfaces are left out.", "known_error": "It usually reads low, and it failed its check on films. For about 55 bulk oxide glasses at room temperature, it gave a median 0.8 of the measured value, and 0.65 to 1.1 for eight in ten. About a quarter of those were measured as diffusivities, which we multiplied by our own heat capacities. For 19 oxide and nitride films the median was 0.8 too, but that range was 0.5 to 1.6, and it predicted the changes between one laboratory's films no better than assuming none. In–Zn and In–Ga–Zn oxides read 0.45 to 0.75, and no oxide of Hf or Zr could be checked. Other temperatures are nearly unchecked, and the cold values can be much lower still, as Si₃N₄'s was at 100 K.", "at_300_k_w_per_m_k": 0.771, "along_x_y_and_z_at_300_k_w_per_m_k": [0.723, 0.82, 0.77], "by_temperature_w_per_m_k": {"100 K": 0.415, "150 K": 0.561, "200 K": 0.657, "250 K": 0.723, "300 K": 0.771, "400 K": 0.835, "500 K": 0.874, "600 K": 0.899}}, "dielectric_response": {"method": "Perturbation theory in r²SCAN+rVV10 by our DFT code, on a shifted 2×2×2 mesh, with the ions' part from the harmonic modes at Γ. One soft mode can dominate that part in a cell.", "known_error": "These weren't themselves checked against measurements. In 356 oxide cells both constants were a median 2% above those of a method in VASP, whose static constant erred by about 25% against measured oxides. That one was 1.6 to 1.8 times too high for five of nine films with much La or Zr, and only 0.4 to 0.6 of the four highest measured constants, those of Nb₂O₅, SrTa₂O₆, LaLuO₃ and a bismuth borate.", "electronic_dielectric_constant": 2.51, "static_dielectric_constant": 6.35, "mean_born_charges_e": {"Al": 2.64, "B": 1.96, "Ca": 2.32, "N": -1.98, "O": -1.71, "Si": 3.11}}, "notes_on_the_results": {"caution": ["In this cell, as last relaxed in r²SCAN+rVV10 by our DFT code, boron has only two neighbours within 2 Å at 1 of 8 sites. The learned potential's fast quench often leaves such atoms, which a real glass needn't have. In r²SCAN+rVV10, cells with them typically have a harmonic mode at 1,800 to 2,100 cm⁻¹, which cells without them lack."]}, "run_times": ["r²SCAN+rVV10 relaxation, perturbation theory with a field and Allen–Feldman sums in our DFT code (100 atoms): 402 s on 16 vCPUs (AMD EPYC)."]}